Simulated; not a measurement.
{"formula": "Pd6Sn2S", "space_group": "P-62m", "property": "Mössbauer parameters", "of": {"nucleus": "119Sn"}, "method": {"name": "r²SCAN", "program": "dft", "known_error": "In our tests its isomer shifts missed 27 measured ones by 0.12 mm/s on average, and its splittings were typically a quarter off, and too large for tin(II)."}, "notes": ["The parameters are for atoms at rest. Velocities are for the γ ray of 23.87 keV. The splitting has the sign of eQVzz, for the excited level's tabulated quadrupole moment Q of −132 mb (Stone, IAEA, INDC(NDS)-0833, 2021).", "The isomer shift is against CaSnO₃ or SnO₂, from the density at the nucleus by a straight line that is fitted to the measured shifts of 27 sites. How well it ranks similar crystals hasn't been tested.", "Spin–orbit coupling is left out, which can move the gradients at and beside Sn. In our tests it moved some heavy elements' by next to nothing, and Bi's in Bi₂Se₃ by over half."], "values": {"sites": {"Sn": {"isomer_shift_mm_per_s": 1.62, "quadrupole_splitting_mm_per_s": -1.27, "Vzz_1e21_V_per_m2": 15.3, "asymmetry": 0, "Vzz_axis": "along c"}}}, "structure": {"cell": {"a": 7.203, "c": 3.256}, "sites": [["Pd", "3f", 0.2676, 0, 0], ["Pd", "3g", 0.6159, 0, 0.5], ["Sn", "2c", "1/3", "2/3", 0], ["S", "1b", 0, 0, 0.5]], "relaxed_in": "r²SCAN", "starting_structure": "a calculated one from the Alexandria database"}, "ground_state": {"method": "r²SCAN", "program": "dft", "energy_above_hull_meV_per_atom": 96, "magnetic_order": "none"}, "notes_on_the_results": {"notes": ["By Löwdin's projections, Sn's valence shell holds 1.36 s and 2.68 p electrons, of which the p orbital along the axis of Vzz holds 0.77 electrons, and the two across it 0.95 each on average. These counts move charge from anions to cations, so they compare only between sites with like neighbours, and to about 0.03 electron. In our tests an imbalance of under 0.2 electron followed the gradient poorly. In a few test crystals an s electron was worth about +3.6 mm/s of shift, and a p electron −0.4."]}, "run_times": {"this_property": ["r²SCAN single point with electric field gradients (9 atoms, 3,600 k-points): 56 s on 16 vCPUs (Intel Xeon).", "r²SCAN single point with electric field gradients (9 atoms, 1,620 k-points): 59 s on 4 vCPUs (Intel Xeon).", "r²SCAN single point (9 atoms, 735 k-points): 61 s on 4 vCPUs (Intel Xeon).", "Together these used 23 vCPU-minutes."]}}